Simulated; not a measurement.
{"formula": "SrLa2WO7", "space_group": "P2_1/c", "property": "electric field gradients and quadrupole couplings", "method": {"name": "r²SCAN", "program": "dft", "known_error": "In our tests on 74 crystals, 83 quadrupole couplings of various elements lay typically 10% from the measured ones, and within 25% four times in five, though small ones can be far off."}, "notes": ["The gradients are for atoms at rest. Vzz is the tensor's principal value of largest size. A coupling is the size of eQVzz/h, for the isotope's tabulated quadrupole moment Q (Stone, IAEA, INDC(NDS)-0833, 2021). A site's number counts its element's sites in the structure's order.", "Spin–orbit coupling is left out, which can move the gradients at and beside W. In our tests it moved some heavy elements' by next to nothing, and Bi's in Bi₂Se₃ by over half.", "We haven't compared a gradient at W with measurement, so the known error doesn't cover it.", "The remaining notes are on the crystal's structure and ground state.", "In a wide-gap oxide of Ti, V, Nb, Ta, Mo or W, the gap in r²SCAN is typically 0 to 15% below the measured edge of absorption, by our tests."], "caution": "Some of these results are doubtful; see the notes after them.", "values": {"sites": {"Sr": {"Vzz_1e21_V_per_m2": 7.28, "asymmetry": 0.28, "isotope": "87Sr", "quadrupole_coupling_size_MHz": 53.7, "highest_NQR_line_MHz": 8.89}, "La1": {"Vzz_1e21_V_per_m2": -11.7, "asymmetry": 0.44, "Vzz_axis": "at 47° to its shortest bond (to O)", "isotope": "139La", "quadrupole_coupling_size_MHz": 58.4, "highest_NQR_line_MHz": 12.3}, "La2": {"Vzz_1e21_V_per_m2": -17.0, "asymmetry": 0.25, "Vzz_axis": "at 21° to its shortest bond (to O)", "isotope": "139La", "quadrupole_coupling_size_MHz": 84.7, "highest_NQR_line_MHz": 18.0}, "W": {"Vzz_1e21_V_per_m2": -9.61, "asymmetry": 0.46}, "O1": {"Vzz_1e21_V_per_m2": -1.33, "asymmetry": 0.97, "isotope": "17O", "quadrupole_coupling_size_MHz": 0.823, "highest_NQR_line_MHz": 0.219}, "O2": {"Vzz_1e21_V_per_m2": 2.33, "asymmetry": 0.79, "isotope": "17O", "quadrupole_coupling_size_MHz": 1.44, "highest_NQR_line_MHz": 0.396}, "O3": {"Vzz_1e21_V_per_m2": -1.21, "asymmetry": 0.62, "isotope": "17O", "quadrupole_coupling_size_MHz": 0.75, "highest_NQR_line_MHz": 0.211}, "O4": {"Vzz_1e21_V_per_m2": 2.57, "asymmetry": 0.32, "isotope": "17O", "quadrupole_coupling_size_MHz": 1.59, "highest_NQR_line_MHz": 0.468}, "O5": {"Vzz_1e21_V_per_m2": 1.0, "asymmetry": 0.73, "isotope": "17O", "quadrupole_coupling_size_MHz": 0.619, "highest_NQR_line_MHz": 0.171}, "O6": {"Vzz_1e21_V_per_m2": -1.29, "asymmetry": 0.69, "isotope": "17O", "quadrupole_coupling_size_MHz": 0.796, "highest_NQR_line_MHz": 0.222}, "O7": {"Vzz_1e21_V_per_m2": 1.23, "asymmetry": 0.58, "isotope": "17O", "quadrupole_coupling_size_MHz": 0.76, "highest_NQR_line_MHz": 0.216}}}, "structure": {"cell": {"a": 8.849, "b": 5.786, "c": 12.675, "beta": 105.13}, "sites": [["Sr", "4e", 0.011, 0.0142, 0.365], ["La", "4e", 0.2991, 0.515, 0.4173], ["La", "4e", 0.4297, 0.014, 0.6306], ["W", "4e", 0.212, 0.0382, 0.1646], ["O", "4e", 0.0009, 0.5538, 0.3353], ["O", "4e", 0.1809, 0.2441, 0.0359], ["O", "4e", 0.1941, 0.7266, 0.5748], ["O", "4e", 0.2412, 0.1584, 0.7412], ["O", "4e", 0.259, 0.6139, 0.8022], ["O", "4e", 0.4359, 0.0533, 0.178], ["O", "4e", 0.4951, 0.2411, 0.4896]], "relaxed_in": "r²SCAN", "starting_structure": "a calculated one from the Materials Project"}, "ground_state": {"method": "r²SCAN", "program": "dft", "energy_above_hull_meV_per_atom": 0, "magnetic_order": "none"}, "notes_on_the_results": {"notes": ["Where the asymmetry is near 1, Vzz's sign and axis say little."]}, "run_times": {"this_property": ["r²SCAN single point with electric field gradients (44 atoms, 72 k-points): 24 s on 16 vCPUs (AMD EPYC)."]}}